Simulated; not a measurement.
{"formula": "Y6PaO12", "space_group": "R-3", "property": "Bader charges", "method": {"name": "r²SCAN, with Bader's analysis of the density", "program": "our DFT code", "known_error": "In our tests on over 100 crystals, our DFT code's and VASP's mean charges of an element differed by 0.01 e in the median, and by about 0.3 e at most, in perchlorates, where our DFT code's match a calculation with all the electrons."}, "notes": ["A Bader charge is not an oxidation state: in a salt it's usually smaller, and in an alloy it also counts how the atoms share the space.", "Our own script averages the atoms' charges, and gives any maximum of the density on a bond between two like atoms of a non-metal or metalloid to those atoms.", "Electrons between the atoms, as in an electride, count as an atom's unless the density has a maximum there.", "The values leave out spin–orbit coupling.", "The remaining notes are on the crystal's structure and ground state.", "Few compounds of Pa have been made, so a missing competing phase is likelier than usual.", "Without a U, r²SCAN can turn an insulating oxide or halide with moments into a metal.", "r²SCAN can give a metal moments that are too large, or that the real one lacks, and can choose the wrong order."], "structure": {"cell": {"a": 10.018, "c": 9.326}, "sites": [["Y", "18f", 0.0423, 0.2544, 0.6463], ["Pa", "3a", 0, 0, 0], ["O", "18f", 0.0332, 0.2188, 0.3969], ["O", "18f", 0.0368, 0.2054, 0.8886]], "relaxed_in": "r²SCAN", "starting_structure": "a calculated one from the Alexandria database"}, "values": {"mean_charges_e": {"Y": 2.24, "Pa": 2.93, "O": -1.36}, "mean_basin_volumes_Å3": {"Y": 12.5, "Pa": 15.9, "O": 14.9}}, "ground_state": {"method": "r²SCAN", "program": "our DFT code", "energy_above_hull_meV_per_atom": 51, "magnetic_order": "ferromagnetic"}, "notes_on_the_results": {"notes": ["The remaining notes are on the crystal's structure and ground state.", "The ground state's Fermi level lies about 0.1 eV below a gap of about 3.7 eV, with 1 hole between them for every 19 atoms."]}, "run_times": {"this_property": ["Our DFT code, r²SCAN single point with Bader charges (19 atoms, 325 k-points, spin-polarised): 49 s on 16 vCPUs (Intel Xeon)."]}}